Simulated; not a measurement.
{"formula": "RbOsO4F", "space_group": "C2/m", "property": "electric field gradients and quadrupole couplings", "method": {"name": "r²SCAN", "program": "dft", "known_error": "These runs use's own PAW data, which differ from the ground state's."}, "notes": ["The gradients are for atoms at rest. Vzz is the tensor's principal value of largest size. A coupling is the size of eQVzz/h, for the isotope's tabulated quadrupole moment Q (Stone, IAEA, INDC(NDS)-0833, 2021). A site's number counts its element's sites in the structure's order.", "Spin–orbit coupling is left out, which can move the gradients at and beside Os. In our tests it moved some heavy elements' by next to nothing, and Bi's in Bi₂Se₃ by over half.", "We haven't compared a gradient at Os with measurement, so the known error doesn't cover it.", "The remaining notes are on the crystal's structure and ground state.", "The gap in r²SCAN is typically 20 to 30% too narrow, by our tests.", "With spin–orbit coupling a gap in r²SCAN is usually too narrow, so it needn't be nearer the real one than the gap without."], "structure": {"cell": {"a": 9.128, "b": 8.813, "c": 7.897, "beta": 95.57}, "sites": [["Rb", "4i", 0.1707, 0, 0.1808], ["Os", "4i", 0.3378, 0, 0.7491], ["O", "4i", 0.237, 0, 0.5548], ["O", "4i", 0.4869, 0, 0.3125], ["O", "8j", 0.1566, 0.3345, 0.136], ["F", "4i", 0.1235, 0, 0.8304]], "relaxed_in": "r²SCAN", "starting_structure": "a calculated one from the Alexandria database"}, "values": {"sites": {"Rb": {"Vzz_1e21_V_per_m2": -2.96, "asymmetry": 0.73, "isotope": "87Rb", "quadrupole_coupling_size_MHz": 9.57, "highest_NQR_line_MHz": 5.19}, "Os": {"Vzz_1e21_V_per_m2": 9.01, "asymmetry": 0.39, "Vzz_axis": "towards a neighbouring O", "isotope": "189Os", "quadrupole_coupling_size_MHz": 187, "highest_NQR_line_MHz": 96.0}, "O1": {"Vzz_1e21_V_per_m2": 4.99, "asymmetry": 0.0, "isotope": "17O", "quadrupole_coupling_size_MHz": 3.09, "highest_NQR_line_MHz": 0.926}, "O2": {"Vzz_1e21_V_per_m2": 1.57, "asymmetry": 0.04, "isotope": "17O", "quadrupole_coupling_size_MHz": 0.974, "highest_NQR_line_MHz": 0.292}, "O3": {"Vzz_1e21_V_per_m2": 5.34, "asymmetry": 0.15, "isotope": "17O", "quadrupole_coupling_size_MHz": 3.3, "highest_NQR_line_MHz": 0.987}, "F": {"Vzz_1e21_V_per_m2": 11.5, "asymmetry": 0.06}}}, "ground_state": {"method": "r²SCAN", "program": "dft", "energy_above_hull_meV_per_atom": 0, "magnetic_order": "none"}, "notes_on_the_results": {"notes": ["By Löwdin's projections in the DFT code, Os's d orbitals hold 5.36 electrons, and dxy + dx²−y² − (dxz + dyz)/2 − dz² is +0.05, with z along the axis of Vzz. These counts move charge from anions to cations, so they compare only between sites with like neighbours, and to about 0.03 electron. A positive imbalance makes Vzz more positive, but uneven p orbitals, which aren't counted, often outweigh it."]}, "run_times": {"this_property": ["r²SCAN single point with electric field gradients (14 atoms, 147 k-points): 37 s on 4 vCPUs (Intel Xeon).", "r²SCAN single point (14 atoms, 147 k-points): 14 s on 16 vCPUs (Intel Xeon).", "Together these used 6.2 vCPU-minutes."]}}